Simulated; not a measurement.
{"formula": "MgB7", "space_group": "Imma", "property": "surface energy and band edges", "of": {"face": "(1 1 0)", "terminations": ["Mg, with 2 B at 0.45 Å beneath it as cut", "2 B, with B at 0.28 Å beneath it as cut"]}, "method": {"name": "r²SCAN on a slab, with HSE06 for the band edges that are marked so", "program": "dft", "known_error": "In our tests on ten faces, ionisation energies were on average 0.4 eV off in HSE06 and 0.8 in r²SCAN, and up to 1.1 and 1.7 too low (MgO), and seven faces' affinities 0.3 and 0.4 eV off on average, and up to 0.9 and 1.2; the surface energy is untested."}, "notes": ["The band edges are the crystal's own, and leave out the face's states in the gap, which either side may hold.", "The slab's two sides differ, so its energy and stress are their means, and any pair of numbers is in the order of the terminations.", "The slab is bare and stoichiometric. A learned potential (PET-OMat) chose its cut and starting positions, from which r²SCAN relaxed it, with its middle held. A reconstruction may have been missed.", "The remaining notes are on the crystal's structure and ground state.", "The gap in r²SCAN is typically 20 to 30% too narrow, by our tests."], "caution": "Some of these results are doubtful; see the notes after them.", "structure": {"cell": {"a": 5.957, "b": 10.436, "c": 8.1}, "sites": [["Mg", "4c", 0.25, 0.25, 0.25], ["Mg", "4e", 0, 0.25, 0.6348], ["B", "8h", 0, 0.0825, 0.1761], ["B", "8h", 0, 0.1411, 0.3843], ["B", "8h", 0, 0.1662, 0.9755], ["B", "16j", 0.1557, 0.0637, 0.8368], ["B", "16j", 0.2468, 0.078, 0.0447]], "relaxed_in": "r²SCAN", "starting_structure": "a measured one from the Crystallography Open Database", "slab": {"atoms": 96, "thickness_A": 15.5, "surface_cell": {"a": 7.25, "b": 7.25, "gamma": 112.0}}}, "values": {"mean_surface_energy_J_per_m2": 2.99, "ionisation_energy_eV": [4.84, 5.6], "electron_affinity_eV": [3.14, 3.91], "ionisation_energy_hse06_eV": [5.23, 5.92], "electron_affinity_hse06_eV": [3.07, 3.76], "filled_surface_states_above_valence_top_eV": 0.51, "empty_surface_states_below_conduction_bottom_eV": 1.02, "mean_tensile_surface_stress_averaged_over_directions_N_per_m": 1.1, "outer_atoms_move_out_from_slab_middle_A": [{"Mg": 0.22}, {"B": -0.1}]}, "ground_state": {"method": "r²SCAN", "program": "dft", "energy_above_hull_meV_per_atom": 0, "magnetic_order": "none"}, "notes_on_the_results": {"notes": ["The slab has a gap of at most 0.2 eV, because its faces have states of their own or charge passes between them. Moments or a larger reconstruction could widen the gap and lower the energy.", "Those states suggest that broken B–B bonds are left dangling, and a face that rebonds can have a far lower energy and other band edges.", "The cut breaks 24.7 B–B (1.74 to 1.85 Å) and 20.5 Mg–B (2.17 to 2.76 Å) bonds per nm², besides 8.2 Mg–B (2.82 to 2.84 Å) contacts, for the two new faces together.", "Another cut of this face gives 2.85 J/m², as the mean of its two sides.", "Another cut of this face gives 2.9 J/m², as the mean of its two sides.", "Another cut of this face gives 3.01 J/m²."]}, "run_times": {"this_property": ["The learned potential PET-OMat, first guess at the structure, which DFT may not use (32 atoms): 7 s on 4 vCPUs (AMD EPYC).", "The learned potential PET-OMat, screening and relaxations of candidate slabs, 4 runs: from 2.5 min (at most 200 atoms, 1 face) to 9.3 min (at most 128 atoms, 12 faces) on 16 vCPUs, summing to 21 min.", "r²SCAN single point, 29 runs: from 14 s (64 atoms, 16 k-points, cell with vacuum) to 34 min (192 atoms, 32 k-points, cell with vacuum) on 16 vCPUs, summing to 2.9 h.", "r²SCAN single point, 4 runs: from 4 s (32 atoms, 45 k-points) to 26 s (64 atoms, 6 k-points, cell with vacuum) on 4 vCPUs (AMD EPYC), summing to 45 s.", "r²SCAN relaxation in a fixed cell, 15 runs (cell with vacuum): from 54 s (64 atoms, 9 k-points, 7 steps) to 67 min (192 atoms, 15 k-points, 6 steps) on 16 vCPUs, summing to 3.4 h.", "r²SCAN single point with band energies, 3 runs (cell with vacuum): from 3.0 min (96 atoms, 12 k-points, bands at 22 k-points) to 15 min (192 atoms, 12 k-points, bands at 17 k-points) on 16 vCPUs (AMD EPYC), summing to 22 min.", "r²SCAN single point with band energies, 2 runs (32 atoms, bands at 1 k-point): 4 s (45 k-points) and 5 s (32 k-points) on 4 vCPUs (AMD EPYC).", "HSE06 single point with band energies (32 atoms, 45 k-points, bands at 6 k-points): 1.7 min on 16 vCPUs (Intel Xeon).", "HSE06 single point, 5 runs (cell with vacuum): from 7.3 min (64 atoms, 6 k-points) to 1.9 h (128 atoms, 6 k-points) on 16 vCPUs, summing to 3.2 h.", "HSE06 single point (128 atoms, 6 k-points, cell with vacuum): 26 min on 32 vCPUs (AMD EPYC).", "Together these used 178 vCPU-hours.", "These runs were for 6 cuts of its faces together."]}}